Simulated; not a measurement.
{"formula": "ZnCoF4", "space_group": "P2_1/c", "property": "altermagnetism and spin splitting", "method": {"name": "r²SCAN+U (U = 2.3 eV on Co)", "program": "dft", "known_error": "Its classing of a given order agreed with a second analysis for all 137 antiferromagnets in our tests, so it is as sure as the calculated order and structure."}, "notes": ["In the calculated order, spins are opposed in all of the Co–Co pairs at 3.68 Å and in none at 4.70 Å. The real crystal's pattern can be another.", "The remaining notes are on the crystal's structure and ground state.", "In our tests on five chlorides and bromides, the gap in r²SCAN with a U was up to 1.5 eV too narrow. We have tested no fluoride, whose gap may be several eV too narrow.", "r²SCAN+U can choose the wrong magnetic order, or give one to a crystal that really has none."], "caution": "Some of these results are doubtful; see the notes after them.", "structure": {"cell": {"a": 5.661, "b": 4.698, "c": 5.655, "beta": 112.05}, "sites": [["Zn", "2a", 0, 0, 0], ["Co", "2d", 0.5, 0, 0.5], ["F", "4e", 0.1506, 0.197, 0.345], ["F", "4e", 0.3464, 0.6944, 0.6485]], "relaxed_in": "r²SCAN+U (U = 2.3 eV on Co)", "starting_structure": "a calculated one from the Alexandria database"}, "values": {"is_altermagnet": false, "largest_spin_moment_within_a_sphere_μB": 2.64, "best_other_order_less_best_altermagnet_meV_per_magnetic_atom": -0.5}, "ground_state": {"method": "r²SCAN+U", "program": "dft", "energy_above_hull_meV_per_atom": 0, "magnetic_order": "antiferromagnetic"}, "notes_on_the_results": {"notes": ["It isn't an altermagnet, since a translation takes one spin's atoms to the other's, which makes the two spins' bands the same at every k-point. Of the orders that were searched, the best altermagnet lies within 0.5 meV per Co of it, which is too close to rank. That compares the best order of each sort on the structure and k-points of the search's rougher runs, and so leaves out what each gains by relaxing."]}}